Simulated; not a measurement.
{"property": "capture of carriers at a defect's level", "host": "bixbyite In₂O₃", "formula": "In2O3", "space_group": "Ia-3", "defect": "Zr on a site of In next to an interstitial O", "symbol": "Zr_In–O_i", "level": "(0/-1)", "lies_on": "site 2 of In's 2 kinds (6 O at a mean 2.19 Å in the crystal)", "series": ["Capture at the levels of Zr_In–O_i in bixbyite In₂O₃", "Capture at the (0/-1) level of Zr_In in bixbyite In₂O₃, alone and with a neighbouring defect", "Capture at the (0/-1) level of O_i in bixbyite In₂O₃, alone and with a neighbouring defect"], "method": "Every value is calculated by DFT, and not measured, in our plane-wave PAW DFT code. Each is under its method's name: the screened hybrid HSE06; DD-r²SCAN, which is r²SCAN with a share of 1/ε∞ = 0.232 of unscreened exact exchange; the middle-range hybrid HISS; or plain r²SCAN, whose gap is too narrow. The cell has 160 sites, on r²SCAN's lattice, with one mean-value k-point and smooth cutoffs centred on 510 eV (HSE06 and HISS) and 540 eV (DD-r²SCAN and r²SCAN). Each charge's start came from a search of many sites, shapes and spins in r²SCAN and HSE06, on an earlier build. HSE06 relaxed those starts. To find two states that a downhill path joins, one charge's structure is then given the other charge and relaxed. Each method relaxed both states at those spins, and followed each along the line through the minima, with closed shells kept unpolarised. Lower electronic states were searched for at both minima's structures, and not at the other points. The points take a looser SCF tolerance than the default, which moved a test's energy by under 0.2 meV. Where the carrier leaves its orbital on the defect, the difference of the two curves is extended as a straight line. Levels have Kumagai and Oba's correction (Phys. Rev. B 89, 195205), and count from that method's own band edges. The ions beyond the cell are added, as a second vibration that a point charge displaces, to the relaxation energies, Huang–Rhys factors, light, barriers and cross-sections. Cross-sections follow Alkauskas, Yan and Van de Walle (Phys. Rev. B 90, 075202), on each method's anharmonic curves. All take HSE06's electron–phonon coupling with the bands within 26 meV of the edge, uncorrected for the cell's charge, and a point charge's Sommerfeld factor at HSE06's harmonic mean mass. That analysis is by our own code. There is no spin–orbit coupling, dispersion term, vibrational entropy or narrowing of the gap by vibrations.", "lab_check": {"result": "This kind missed most of the marks that were set before it was compared with measurements. Only its levels passed. The figures are HSE06's, mostly for Si, Ge and GaN, and no gate oxide or silicon nitride was checked.", "levels": "Passed in HSE06 and DD-r²SCAN, and missed in the other two. 55 of 57 were found, and missed by 0.13 eV on average (10% of the gap), and by up to 0.67. DD-r²SCAN's missed by 0.13, HISS's by 0.18 and r²SCAN's by 0.28. Differences within a host missed by 0.14 eV, which is 90% of their mean size, though those over 0.2 eV had the right sign in 93% of pairs. The only three in oxides (Ga₂O₃ and ZnO) were all about 0.4 eV too shallow (34 to 71% of their depth). HSE06's gaps of GaN and AlN are 8% too narrow, and the other hybrids' 5 to 16% too wide. Oxides' gaps may be further off.", "relaxation_energies": "Missed. 20 were too large by 0.17 eV on average (53% of the measured mean), as an offset and not a factor, and the other hybrids' were larger still. In GaN about 0.07 eV of that comes from how the measured ones are defined. Changes within a host were good to 28%, and those over 0.1 eV had the right sign in 96% of pairs. Ten phonon energies were 37% too low, largely as they leave out the ions beyond the cell.", "light": "Missed. All 16 energies were too low, by 0.45 eV on average (17%; DD-r²SCAN's missed by 12% and HISS's by 11%) and by up to 1.3 in ZnO, though changes over 0.2 eV within a host all had the right sign. Ten widths in GaN were within 11% on average, but their order was unreliable.", "cross_sections": "Missed badly. 30 of 44 got a value. The 16 that release under three times their relaxation energy were off by a median factor of 10, and by up to 10⁵. The other 14 were off by a median factor of about 6,000, and by up to 10¹⁰ or more, nearly all too low, as were all 7 at attractive centres.", "barriers": "Missed. The cross-sections' own had a value for only 11, which missed by 0.02 eV on average, or as much as their size. Of the 16 classical barriers on the curves, 8 were under 0.1 eV, and the rest were 0.12 to 2.3 eV. So a high barrier or a small cross-section here doesn't show that the real capture is slow."}, "known_error": "A random sample, of 69 levels of 25 defects, was repeated in HSE06 in a cell about twice as large, at one k-point. In gaps over 2 eV the levels moved by 0.3% of the gap on average, the relaxation energies by 1.5% of their mean and the barriers by 5% of theirs. In narrower gaps those were 1.3%, 7% and 27%, the last mostly in a few cases. Cross-sections typically moved under twofold, but at worst by over 10⁵ (in Ge). By the later, fuller set of those repeats, about one in nine distances between the minima, and one in seven Huang–Rhys factors, moved by 10% or more. Searching 26 crossings in all coordinates changed their barriers by about 20% of their mean, and lowered 5 by over 0.1 eV. In a small cell, VASP's HSE06 repeated 172 sums of the two relaxation energies to 0.3% of their mean in the wider gaps, and to 0.5% in the narrower. In one more it ended in another electronic state, and was 55% higher. A barrier that rests on an extended curve is rough. Searching 61 defects again, with three times the random moves, found a lower state at 7 of their 183 stable charges (4%).", "definitions": "Q is the mass-weighted distance along the straight line from the higher charge's minimum (x = 0) to the lower's (x = 1). A charge's relaxation energy is its energy at the other's structure above its own minimum. Its phonon energy is from the cell's curvature along Q about that minimum, and its Huang–Rhys factor counts the phonons in its relaxation. A barrier on the curves is the least classical energy at which the two states meet, with the carrier at its band's edge. Tunnelling or a crossing off the line can make a real activation energy far lower, and a repulsive centre's field adds to it. Marcus's is (released − λ)²/4λ, for the mean relaxation energy λ, where the two are within twofold. A capture is inverted if it releases more than the final charge's relaxation energy. Light's energies are vertical ones, between the level and that band's edge. They're given where they lie in the gap and both charges keep the carrier on the defect, and don't show that it glows. A width is at half height, for a Gaussian. It takes one vibration along the line for all those in the cell, and so is narrower than they would give wherever soft and stiff ones both take part. A cross-section is for direct capture by many phonons alone, into one final structure, and is the coefficient over √(3kT/m), with the density-of-states mass. It leaves out capture through excited or hydrogen-like states, other vibrations, Auger capture and light, so a real one can be far larger. The carrier is taken to be in its band, though many oxides trap holes by themselves. A host's atom between the sites, with an empty site beside it, has sometimes just swung aside by about 1 Å, with its bonds whole. A small v is a vacancy.", "notes_with_values_in_HSE06_unless_they_name_another_method": ["In this host HSE06 traps a hole with no defect, about 0.12 eV from its band's edge. So a defect binds one only by as much as its level is deeper than that.", "Some of these results are doubtful; see the notes after them."], "band_gap_eV": {"HSE06": 2.6, "DD-r²SCAN": 3.52, "HISS": 3.55, "r²SCAN": 1.67}, "level_above_valence_band_eV": {"HSE06": 1.74, "DD-r²SCAN": 2.21, "HISS": 2.12, "r²SCAN": 1.1}, "distance_between_the_minima_u½Å": {"HSE06": 4.56, "DD-r²SCAN": 4.56, "HISS": 4.46, "r²SCAN": 4.42}, "longest_move_of_an_atom_Å": {"HSE06": 0.62, "DD-r²SCAN": 0.61, "HISS": 0.59, "r²SCAN": 0.6}, "part_of_each_relaxation_energy_from_ions_beyond_the_cell_eV": 0.22, "states": [{"charge": 0, "net_spin_μB": 1, "structure_in_HSE06": "One O lies between the sites, with 1 Zr at 2.01 Å, 3 O at 2.09 to 2.53 Å and 2 In at 2.10 to 2.58 Å. One Zr lies on a 6-fold site of In, with 7 O at 2.01 to 2.23 Å. Those two atoms are 2.01 Å apart. Of the host's other atoms, these have drawn apart: In–O from 2.21 to 2.90 Å.", "relaxation_energy_eV": {"HSE06": 1.23, "DD-r²SCAN": 1.34, "HISS": 1.47, "r²SCAN": 0.87}, "phonon_energy_meV": {"HSE06": 24, "DD-r²SCAN": 25, "HISS": 27, "r²SCAN": 22}, "Huang_Rhys_factor": {"HSE06": 45.0, "DD-r²SCAN": 48.0, "HISS": 50.0, "r²SCAN": 33.0}}, {"charge": -1, "net_spin_μB": 0, "structure_in_HSE06": "One O lies between the sites, with 1 Zr at 2.02 Å, 3 In at 2.14 to 2.41 Å and 6 O at 2.47 to 2.67 Å. One Zr lies on a 6-fold site of In, with 7 O at 2.02 to 2.38 Å. Those two atoms are 2.02 Å apart.", "relaxation_energy_eV": {"HSE06": 1.84, "DD-r²SCAN": 1.93, "HISS": 2.07, "r²SCAN": 1.49}, "phonon_energy_meV": {"HSE06": 29, "DD-r²SCAN": 29, "HISS": 30, "r²SCAN": 28}, "Huang_Rhys_factor": {"HSE06": 59.0, "DD-r²SCAN": 62.0, "HISS": 64.0, "r²SCAN": 49.0}}], "electron_capture": {"reaction": "Zr_In–O_i(0) + e⁻ → Zr_In–O_i(-1)", "centre": "neutral", "energy_released_eV": {"HSE06": 0.87, "DD-r²SCAN": 1.31, "HISS": 1.42, "r²SCAN": 0.57}, "barrier_on_the_curves_eV": {"DD-r²SCAN": 0.05, "HISS": 0.05}, "Marcus's_barrier_eV": {"HSE06": 0.07, "DD-r²SCAN": 0.02, "HISS": 0.02, "r²SCAN": 0.08}, "absorbed_light_that_frees_the_carrier_eV": {"HSE06": 2.1, "DD-r²SCAN": 2.65, "HISS": 2.89, "r²SCAN": 1.44}, "direct_multiphonon_cross_section_at_300_K_cm²": {"HSE06": 1.5e-17, "DD-r²SCAN": 2.6e-16, "HISS": 2.5e-16, "r²SCAN": 8e-18}, "its_range_among_the_hybrids_in_decades": 1.2, "in_HSE06": {"coupling_eV_per_u½Å": 0.0099, "coupling_taken_at": "Zr_In–O_i(-1)", "Sommerfeld_factor_at_300_K": 1.0, "coefficient_at_300_K_cm³_per_s": 3.7e-10, "cross_section_cm²": {"150 K": 1.3e-18, "450 K": 3.7e-17}, "its_activation_energy_near_300_K_eV": 0.07}}, "hole_capture": {"reaction": "Zr_In–O_i(-1) + h⁺ → Zr_In–O_i(0)", "centre": "attractive", "energy_released_eV": {"HSE06": 1.74, "DD-r²SCAN": 2.21, "HISS": 2.12, "r²SCAN": 1.1}, "barrier_rests_on_an_extended_curve_in": "r²SCAN", "barrier_on_the_curves_eV": {"r²SCAN": 0.04}, "Marcus's_barrier_eV": {"HSE06": 0.01, "DD-r²SCAN": 0.05, "HISS": 0.02, "r²SCAN": 0.0}, "emitted_light_eV": {"HSE06": 0.51, "DD-r²SCAN": 0.87, "HISS": 0.65, "r²SCAN": 0.23}, "its_width_at_0_K_eV": {"HSE06": 0.36, "DD-r²SCAN": 0.38, "HISS": 0.41}, "doubts_on_the_cross_section": "With the coupling at Zr_In–O_i(-1) instead, HSE06 gives 4.2e-16 cm². A value over 8.5e-15 cm² passes what s-wave scattering allows at 300 K, so it only shows that the capture is very fast.", "direct_multiphonon_cross_section_at_300_K_cm²": {"HSE06": 2.6e-14, "DD-r²SCAN": 1.3e-16, "HISS": 6.8e-15, "r²SCAN": 3.7e-13}, "its_range_among_the_hybrids_in_decades": 2.3, "in_HSE06": {"coupling_eV_per_u½Å": 0.013, "coupling_taken_at": "Zr_In–O_i(0)", "Sommerfeld_factor_at_300_K": 33.0, "coefficient_at_300_K_cm³_per_s": 1.4e-07, "cross_section_cm²": {"150 K": 3.1e-14, "450 K": 2.9e-14}, "its_activation_energy_near_300_K_eV": 0.0}}, "agreement_between_methods": {"the_level_lies": {"in the gap's upper half": "HSE06, DD-r²SCAN, HISS and r²SCAN"}, "the_lower_barrier_on_the_curves_is": {"neither, within 0.05 eV or both too high": "HSE06", "the electron's": "DD-r²SCAN and HISS", "the hole's": "r²SCAN"}, "the_electron's_capture_is": {"not inverted": "HSE06, DD-r²SCAN, HISS and r²SCAN"}, "the_hole's_capture_is": {"inverted": "HSE06, DD-r²SCAN, HISS and r²SCAN"}, "range_of_λ_among_the_hybrids_as_percent_of_its_mean": 14}, "atoms_in_HSE06": {"orbital_that_takes_the_carrier": "By Löwdin's projections at x = 0.5 and one k-point, which can make like atoms differ, it has 45% on O1 (mostly p) and 34% on O2 (mostly p), and 1% on the half of the atoms that is furthest from the defect.", "bonds_and_near_distances_that_change_most_Å_from_0_to_-1": ["O1–In3 3.090 → 2.408", "O1–O2 2.09 → 2.50", "In2–O1 2.585 → 2.182", "In1–O2 2.904 → 2.593", "O7–Zr1 2.229 → 2.385", "In1–O10 2.176 → 2.317", "In2–O11 2.268 → 2.364"], "columns": "atom | place at x = 0, in Å from the defect's middle | move to x = 1, in Å | moments at x = 0 and 1, in μB | Bader charges likewise", "nearest_atoms": ["Zr1 | 0.15 -0.63 0.77 | -0.05 0.12 -0.12 | -0.01 0.00 | 2.71 2.72", "O1 | -0.15 0.63 -0.77 | -0.59 0.15 0.12 | 0.54 0.00 | -0.97 -1.31", "O2 | 1.66 0.70 0.27 | -0.02 0.06 -0.14 | 0.38 0.00 | -1.10 -1.33", "In1 | 0.48 2.34 -1.81 | -0.01 -0.13 0.13 | 0.00 0.00 | 1.99 2.00", "O3 | -0.86 0.89 1.84 | 0.05 0.01 0.09 | 0.00 0.00 | -1.34 -1.35", "O4 | -1.41 -1.50 -0.47 | 0.00 -0.09 -0.03 | 0.02 0.00 | -1.32 -1.33", "O5 | -0.97 -1.82 2.22 | 0.01 0.04 -0.05 | 0.00 0.00 | -1.35 -1.35", "O6 | 1.38 -1.86 -0.58 | -0.02 0.04 -0.02 | 0.00 0.00 | -1.35 -1.36", "O7 | 1.73 -1.38 2.15 | 0.02 0.02 -0.01 | 0.00 0.00 | -1.34 -1.34", "O8 | -1.01 1.39 -3.03 | 0.07 0.05 -0.07 | 0.02 0.00 | -1.29 -1.31", "In2 | -2.23 -0.22 -2.05 | 0.05 0.06 0.05 | 0.01 0.00 | 1.99 2.00", "O9 | -0.99 3.33 -0.63 | 0.02 0.08 -0.02 | 0.00 0.00 | -1.31 -1.31", "In3 | -2.27 2.26 0.78 | 0.08 -0.10 -0.10 | 0.00 0.00 | 1.99 2.00", "O10 | 1.35 3.65 -3.33 | -0.01 -0.02 0.03 | 0.00 0.00 | -1.31 -1.31", "O11 | -3.64 -1.82 -2.83 | -0.01 0.00 0.00 | 0.00 0.00 | -1.31 -1.31"]}, "curves_in_HSE06": {"columns": "x | Q in u½Å | the cell's energy in eV above its own minimum, of Zr_In–O_i(0) | of Zr_In–O_i(-1). Brackets mark a point that the curve leaves out, as one charge's electrons are changing their state there or before it, and a dash one that wasn't obtained.", "points": ["-1.24 | -5.66 | 2.547 | –", "-0.91 | -4.13 | 1.389 | –", "-0.61 | -2.76 | 0.612 | (3.124)", "-0.32 | -1.46 | 0.164 | (2.515)", "0.00 | 0.00 | 0.000 | 1.617", "0.17 | 0.76 | 0.039 | 1.145", "0.33 | 1.52 | 0.148 | 0.750", "0.50 | 2.28 | 0.313 | 0.434", "0.67 | 3.04 | 0.521 | 0.201", "0.83 | 3.80 | 0.758 | 0.053", "1.00 | 4.56 | 1.009 | 0.000", "1.28 | 5.81 | 1.483 | 0.174", "1.50 | 6.83 | (2.033) | 0.647", "1.70 | 7.76 | – | 1.453", "1.89 | 8.62 | – | 2.661"]}, "host_crystal": {"primitive_cell_Å": ["5.0785 5.0785 5.0785", "5.0785 -5.0785 -5.0785", "-5.0785 5.0785 -5.0785"], "supercell_matrix": [[-1, 1, 0], [-1, -1, -2], [-1, -2, -1]], "nearest_image_Å": 14.4, "means_over_directions_in_r²SCAN": {"optical_permittivity": 4.31, "static_permittivity": 10.5, "mean_longitudinal_optical_phonon_meV": 70}, "masses_of_one_band_and_valley_in_HSE06": {"electron": {"density_of_states": 0.22, "harmonic_mean": 0.22}, "hole": {"density_of_states": 5.0, "harmonic_mean": 4.4}}}, "notes_on_the_results": {"notes_with_values_in_HSE06_unless_they_name_another_method": ["Zr_In–O_i(0) is never the lowest charge (a negative U), by at least 0.34 eV: +1 and -1 are equal at 2.07 eV from the valence band's edge.", "In HSE06, DD-r²SCAN and r²SCAN an atom moves by over 0.6 Å, so one straight vibration describes the change only roughly."]}, "run_times": ["HSE06 relaxation and search for lower electronic states in our DFT code, 3 runs (161 atoms): 29 to 37 s each on one H100.", "HSE06 in our DFT code: both charges' relaxations, the points of both curves, and the searches for lower electronic states (161 atoms): 273 s on one H100.", "HSE06 relaxation of the perfect supercell, and band edges in the primitive cell, in our DFT code (160 atoms): 18 s on one H200.", "HSE06 electron–phonon couplings with the band edges in our DFT code (161 atoms): 233 s on one H100.", "DD-r²SCAN in our DFT code: both charges' relaxations, the points of both curves, and the searches for lower electronic states (161 atoms): 306 s on one H100.", "DD-r²SCAN relaxation of the perfect supercell, and band edges in the primitive cell, in our DFT code (160 atoms): 17 s on one H100.", "HISS in our DFT code: both charges' relaxations, the points of both curves, and the searches for lower electronic states (161 atoms): 311 s on one H100.", "HISS relaxation of the perfect supercell, and band edges in the primitive cell, in our DFT code (160 atoms): 38 s on one H200.", "r²SCAN in our DFT code: both charges' relaxations, the points of both curves, and the searches for lower electronic states (161 atoms): 1,241 s on 32 vCPUs (AMD EPYC 9755).", "r²SCAN relaxation of the perfect supercell, and band edges in the primitive cell, in our DFT code (160 atoms): 28 s on 32 vCPUs (AMD EPYC)."]}